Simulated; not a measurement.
{"series": "The ions of TaMe₅₋ₙClₙ, in the gas", "what_changes": "the number of Me ligands that Cl replaces, n", "about": "These values are gathered from the members' own records, and the series may have further members that aren't given here. A pair of members is compared in the methods that have both. The methods disagree on it if two put it in opposite orders, each by more than any stated margin, and it's otherwise too close to tell if one is within that margin. Signs are counted likewise. A percentage is null where the mean size is within the margin. Agreement between methods doesn't show that they're right.", "quantities": [{"quantity": "the vertical ionisation energy, in eV", "methods_and_checks": ["Single points in PySCF, in a triple-zeta basis with diffuse functions (quadruple zeta for CCSD(T)), on ωB97X-D3(BJ) structures, with a shared spin–orbit shift and, unless the value is vertical, zero-point energy. A member may never have been made. The check that follows covers only the members that are marked as within it. On 24 measured vertical ionisation energies of transition metals' compounds (d⁰ and d¹⁰ halides and oxides, metallocenes and two carbonyls), ωB97M-V is off by a mean of 0.22 eV (2.3%), which passes the limit of 5% that was set beforehand, as do its trends."], "members": [{"member": "TaMe5", "ωB97M-V": 8.96, "PBE0-D3(BJ)": 8.65, "r²SCAN-D4": 8.46, "B2GP-PLYP-D3(BJ)": 8.84, "CCSD(T)": 8.99}, {"member": "TaMeCl4", "ωB97M-V": 10.95, "PBE0-D3(BJ)": 10.6, "r²SCAN-D4": 10.37, "B2GP-PLYP-D3(BJ)": 10.82, "CCSD(T)": 10.89}, {"member": "TaCl5", "ωB97M-V": 11.37, "PBE0-D3(BJ)": 10.91, "r²SCAN-D4": 10.59, "B2GP-PLYP-D3(BJ)": 11.3, "CCSD(T)": 11.32}], "agreement": {"margin": 0.05, "all methods": {"on_each_member's_sign": {"agree": 3, "disagree": 0}, "on_each_pair's_order": {"agree": 3, "disagree": 0}}, "PBE0-D3(BJ) against ωB97M-V": {"on_each_member's_sign": {"agree": 3, "disagree": 0}, "on_each_pair's_order": {"agree": 3, "disagree": 0}, "mean_difference": -0.373, "mean_absolute_difference_as_percent_of_the_mean_size": 3.6, "mean_absolute_difference_in_changes_between_members_as_percent_of_their_mean_size": 6.2}, "r²SCAN-D4 against ωB97M-V": {"on_each_member's_sign": {"agree": 3, "disagree": 0}, "on_each_pair's_order": {"agree": 3, "disagree": 0}, "mean_difference": -0.62, "mean_absolute_difference_as_percent_of_the_mean_size": 5.9, "mean_absolute_difference_in_changes_between_members_as_percent_of_their_mean_size": 11.6}, "B2GP-PLYP-D3(BJ) against ωB97M-V": {"on_each_member's_sign": {"agree": 3, "disagree": 0}, "on_each_pair's_order": {"agree": 3, "disagree": 0}, "mean_difference": -0.107, "mean_absolute_difference_as_percent_of_the_mean_size": 1.0, "mean_absolute_difference_in_changes_between_members_as_percent_of_their_mean_size": 2.5}, "CCSD(T) against ωB97M-V": {"on_each_member's_sign": {"agree": 3, "disagree": 0}, "on_each_pair's_order": {"agree": 3, "disagree": 0}, "mean_difference": -0.0267, "mean_absolute_difference_as_percent_of_the_mean_size": 0.4, "mean_absolute_difference_in_changes_between_members_as_percent_of_their_mean_size": 3.7}}}, {"quantity": "the adiabatic ionisation energy, in eV", "methods_and_checks": ["Single points in PySCF, in a triple-zeta basis with diffuse functions (quadruple zeta for CCSD(T)), on ωB97X-D3(BJ) structures, with a shared spin–orbit shift and, unless the value is vertical, zero-point energy. A member may never have been made. Each ion has the lowest form that any start reached. Other isomers weren't searched for, and may lie lower. The check that follows covers only the members that are marked as within it. On 23 measured adiabatic ionisation energies of transition metals' compounds (small oxides, carbonyls, Cp compounds and three monofluorides), ωB97M-V is off by a mean of 0.22 eV (2.9%), which passes the limit of 5% that was set beforehand, as do its trends."], "members": [{"member": "TaMe5", "note": "TaMe5⁺ has 1 stretched or broken C–H bond (2.56 Å) and 1 new C–H contact at a bonding distance (1.11 Å). So this value isn't comparable with an intact ion's.", "ωB97M-V": 7.64, "PBE0-D3(BJ)": 7.51, "r²SCAN-D4": 7.4, "B2GP-PLYP-D3(BJ)": 7.6, "CCSD(T)": 7.75}, {"member": "TaMeCl4", "ωB97M-V": 9.13, "PBE0-D3(BJ)": 9.0, "r²SCAN-D4": 8.87, "B2GP-PLYP-D3(BJ)": 9.0, "CCSD(T)": 9.1}, {"member": "TaCl5", "ωB97M-V": 10.29, "PBE0-D3(BJ)": 10.12, "r²SCAN-D4": 10.08, "B2GP-PLYP-D3(BJ)": 10.24, "CCSD(T)": 10.32}], "agreement": {"margin": 0.05, "all methods": {"on_each_member's_sign": {"agree": 3, "disagree": 0}, "on_each_pair's_order": {"agree": 3, "disagree": 0}}, "PBE0-D3(BJ) against ωB97M-V": {"on_each_member's_sign": {"agree": 3, "disagree": 0}, "on_each_pair's_order": {"agree": 3, "disagree": 0}, "mean_difference": -0.143, "mean_absolute_difference_as_percent_of_the_mean_size": 1.6, "mean_absolute_difference_in_changes_between_members_as_percent_of_their_mean_size": 1.5}, "r²SCAN-D4 against ωB97M-V": {"on_each_member's_sign": {"agree": 3, "disagree": 0}, "on_each_pair's_order": {"agree": 3, "disagree": 0}, "mean_difference": -0.237, "mean_absolute_difference_as_percent_of_the_mean_size": 2.6, "mean_absolute_difference_in_changes_between_members_as_percent_of_their_mean_size": 1.9}, "B2GP-PLYP-D3(BJ) against ωB97M-V": {"on_each_member's_sign": {"agree": 3, "disagree": 0}, "on_each_pair's_order": {"agree": 3, "disagree": 0}, "mean_difference": -0.0733, "mean_absolute_difference_as_percent_of_the_mean_size": 0.8, "mean_absolute_difference_in_changes_between_members_as_percent_of_their_mean_size": 3.4}, "CCSD(T) against ωB97M-V": {"on_each_member's_sign": {"agree": 3, "disagree": 0}, "on_each_pair's_order": {"agree": 3, "disagree": 0}, "mean_difference": 0.0367, "mean_absolute_difference_as_percent_of_the_mean_size": 0.6, "mean_absolute_difference_in_changes_between_members_as_percent_of_their_mean_size": 5.3}}}, {"quantity": "the adiabatic electron affinity, in eV", "methods_and_checks": ["Single points in PySCF, in a triple-zeta basis with diffuse functions (quadruple zeta for CCSD(T)), on ωB97X-D3(BJ) structures, with a shared spin–orbit shift and, unless the value is vertical, zero-point energy. A member may never have been made. Each ion has the lowest form that any start reached. Other isomers weren't searched for, and may lie lower. The check that follows covers only the members that are marked as within it. On 36 measured adiabatic electron affinities of transition metals' compounds (mostly oxides and carbonyls, with only two halides), ωB97M-V is off by a mean of 0.20 eV (9.8%), which passes the limit of 12% that was set beforehand, as do its trends."], "members": [{"member": "TaMe5", "ωB97M-V": 0.51, "PBE0-D3(BJ)": 0.35, "r²SCAN-D4": 0.29, "B2GP-PLYP-D3(BJ)": 0.36, "CCSD(T)": 0.52}, {"member": "TaMeCl4", "ωB97M-V": 2.33, "PBE0-D3(BJ)": 2.11, "r²SCAN-D4": 1.99, "B2GP-PLYP-D3(BJ)": 2.09, "CCSD(T)": 2.21}, {"member": "TaCl5", "ωB97M-V": 2.74, "PBE0-D3(BJ)": 2.5, "r²SCAN-D4": 2.35, "B2GP-PLYP-D3(BJ)": 2.47, "CCSD(T)": 2.59}], "agreement": {"margin": 0.05, "all methods": {"on_each_member's_sign": {"agree": 3, "disagree": 0}, "on_each_pair's_order": {"agree": 3, "disagree": 0}}, "PBE0-D3(BJ) against ωB97M-V": {"on_each_member's_sign": {"agree": 3, "disagree": 0}, "on_each_pair's_order": {"agree": 3, "disagree": 0}, "mean_difference": -0.207, "mean_absolute_difference_as_percent_of_the_mean_size": 11.1, "mean_absolute_difference_in_changes_between_members_as_percent_of_their_mean_size": 3.6}, "r²SCAN-D4 against ωB97M-V": {"on_each_member's_sign": {"agree": 3, "disagree": 0}, "on_each_pair's_order": {"agree": 3, "disagree": 0}, "mean_difference": -0.317, "mean_absolute_difference_as_percent_of_the_mean_size": 17.0, "mean_absolute_difference_in_changes_between_members_as_percent_of_their_mean_size": 7.6}, "B2GP-PLYP-D3(BJ) against ωB97M-V": {"on_each_member's_sign": {"agree": 3, "disagree": 0}, "on_each_pair's_order": {"agree": 3, "disagree": 0}, "mean_difference": -0.22, "mean_absolute_difference_as_percent_of_the_mean_size": 11.8, "mean_absolute_difference_in_changes_between_members_as_percent_of_their_mean_size": 5.4}, "CCSD(T) against ωB97M-V": {"on_each_member's_sign": {"agree": 3, "disagree": 0}, "on_each_pair's_order": {"agree": 3, "disagree": 0}, "mean_difference": -0.0867, "mean_absolute_difference_as_percent_of_the_mean_size": 5.0, "mean_absolute_difference_in_changes_between_members_as_percent_of_their_mean_size": 7.2}}}, {"quantity": "the peak of the total cross section for ionisation by electrons, in Å²", "methods_and_checks": ["The binary-encounter-Bethe (BEB) model, on PySCF's Hartree–Fock orbitals with its threshold moved to DFT's ionisation energy, or on G₀W₀'s levels from ωB97X-D3(BJ). Both have core potentials beyond Ne. On 1 measured peak cross section of a transition metal's compound, BEB on Hartree–Fock's levels is off by 0.30 Å² (2.0%), but that is too few to judge."], "members": [{"member": "TaMe5", "BEB on Hartree–Fock's levels": 20.6, "BEB on G₀W₀'s levels": 23.0}, {"member": "TaMeCl4", "BEB on Hartree–Fock's levels": 18.4, "BEB on G₀W₀'s levels": 21.3}, {"member": "TaCl5", "BEB on Hartree–Fock's levels": 18.2, "BEB on G₀W₀'s levels": 21.0}], "agreement": {"BEB on G₀W₀'s levels against BEB on Hartree–Fock's levels": {"on_each_member's_sign": {"agree": 3, "disagree": 0}, "on_each_pair's_order": {"agree": 3, "disagree": 0}, "mean_difference": 2.7, "mean_absolute_difference_as_percent_of_the_mean_size": 14.2, "mean_absolute_difference_in_changes_between_members_as_percent_of_their_mean_size": 20.8}}}, {"quantity": "the mean static electronic polarisability, in Å³", "methods_and_checks": ["ωB97M-V without its VV10 term, in PySCF, with all electrons in x2c-TZVPPall and diffuse functions. The polarisability is the electronic part alone, from the dipole in small static fields. The check that follows covers only the members that are marked as within it. On 16 measured polarisabilities (of hydrides, halides, three metallocenes and OsO4), ωB97M-V is off by a mean of 0.31 Å³ (3.6%), which passes the limit of 6% that was set beforehand, as do its trends."], "members": [{"member": "TaMe5", "ωB97M-V": 17.2}, {"member": "TaMeCl4", "ωB97M-V": 17.0}, {"member": "TaCl5", "ωB97M-V": 17.2}]}]}